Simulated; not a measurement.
{"formula": "As2Te2Se", "space_group": "R-3m", "property": "Seebeck coefficient against doping and temperature", "of": {"carriers": "electrons"}, "method": {"name": "Boltzmann equation at a constant relaxation time, on HSE06's bands with spin–orbit coupling, as our own script fitted them to its levels and r²SCAN's", "program": "The DFT code and BoltzTraP2 26.3.1", "known_error": "In our tests on 16 doped crystals with gaps under 1 eV in r²SCAN, it missed 66 measured coefficients by 20 μV/K in the median, and nine in ten by under 70. Our checks add no k-points between the lines that a note describes, so a value can occasionally be off by several times what they show, above all where many bands cross near an edge, as in a supercell."}, "notes": ["Each mass is that of one parabolic band with as many electrons and the same conductivity or Seebeck coefficient. Those are of the electrons alone, and count the undoped crystal's own among them.", "The values without an axis are for grains of all orientations side by side.", "While one sign of carrier conducts, the coefficient depends on how the relaxation time changes with energy, and not on its length. The second set of values has scattering in proportion to the density of states, which in doped crystals missed measurements by more, nearly always falling short, and sometimes had the wrong sign.", "Doping only moves the Fermi level in the static crystal's bands, which is crude at 10²¹ per cm³. Phonon drag and polarons are left out, and whether the crystal can be so doped or so heated isn't calculated.", "The remaining notes are on the crystal's structure and ground state.", "Without spin–orbit coupling, a narrow gap in r²SCAN+rVV10 of a compound of Sb, Te, Hg or Tl can be too wide as well as too narrow.", "With spin–orbit coupling a gap in r²SCAN+rVV10 is usually too narrow, so it needn't be nearer the real one than the gap without."], "caution": "Some of these results are doubtful; see the notes after them.", "structure": {"cell": {"a": 3.954, "c": 29.543}, "sites": [["As", "6c", 0, 0, 0.3898], ["Te", "6c", 0, 0, 0.2221], ["Se", "3a", 0, 0, 0]], "relaxed_in": "r²SCAN+rVV10", "starting_structure": "a calculated one, made by putting other elements into a structure from the Materials Project or the Crystallography Open Database and relaxing it with the learned potential PET-OMat"}, "values": {"net_doping_per_cm3": [1e+18, 1e+19, 1e+20, 1e+21], "seebeck_coefficient_microvolt_per_K": {"300 K": [-259, -123, -75, -50], "600 K": [-423, -256, -148, -97], "900 K": [-241, -356, -224, -133]}, "seebeck_coefficient_with_scattering_by_density_of_states_microvolt_per_K": {"300 K": [-184, -34, -8, -12], "600 K": [-292, -113, -17, -10], "900 K": [-303, -190, -53, -15]}, "seebeck_coefficient_by_axis_microvolt_per_K": {"a": {"300 K": [-260, -123, -74, -46], "600 K": [-422, -254, -144, -91], "900 K": [-276, -352, -216, -125]}, "c": {"300 K": [-250, -125, -83, -68], "600 K": [-435, -289, -196, -131], "900 K": [8, -406, -302, -175]}}, "conductivity_over_relaxation_time_1e18_per_ohm_m_s": {"300 K": [0.22, 1.8, 12, 88], "600 K": [0.16, 1.4, 11, 85], "900 K": [0.31, 1.2, 9.9, 79]}, "conductivity_over_relaxation_time_by_axis_1e18_per_ohm_m_s": {"a": {"300 K": [0.31, 2.6, 17, 110], "600 K": [0.22, 2.0, 15, 110], "900 K": [0.41, 1.6, 13, 99]}, "c": {"300 K": [0.043, 0.32, 2.5, 41], "600 K": [0.032, 0.29, 2.6, 41], "900 K": [0.12, 0.32, 3.0, 40]}}, "undoped_seebeck_coefficient_microvolt_per_K": {"300 K": -381, "600 K": -163, "900 K": -110}, "undoped_seebeck_coefficient_with_scattering_by_density_of_states_microvolt_per_K": {"300 K": -995, "600 K": -483, "900 K": -315}, "undoped_seebeck_coefficient_by_axis_microvolt_per_K": {"a": {"300 K": -532, "600 K": -248, "900 K": -162}, "c": {"300 K": 557, "600 K": 361, "900 K": 184}}, "undoped_conductivity_over_relaxation_time_1e18_per_ohm_m_s": {"300 K": 1.5e-05, "600 K": 0.018, "900 K": 0.27}, "undoped_conductivity_over_relaxation_time_by_axis_1e18_per_ohm_m_s": {"a": {"300 K": 1.9e-05, "600 K": 0.023, "900 K": 0.34}, "c": {"300 K": 6.2e-06, "600 K": 0.0074, "900 K": 0.12}}, "undoped_carriers_of_each_sign_per_cm3": {"300 K": 46000000000000.0, "600 K": 7.5e+16, "900 K": 1.5e+18}, "fermi_level_above_the_conduction_band_bottom_eV": {"300 K": [0.0, 0.09, 0.23, 0.49], "600 K": [-0.1, 0.03, 0.2, 0.47], "900 K": [-0.18, -0.05, 0.15, 0.44]}, "conductivity_mass_in_electron_masses": {"300 K": [0.13, 0.16, 0.24, 0.32], "600 K": [0.18, 0.2, 0.26, 0.33], "900 K": [0.24, 0.24, 0.28, 0.35]}, "seebeck_mass_in_electron_masses": {"300 K": [0.16, 0.22, 0.56, 1.7], "600 K": [0.3, 0.36, 0.64, 1.7], "900 K": [0.56, 0.6, 0.85, 1.7]}, "highest_power_factor_over_relaxation_time_1e10_W_per_m_K2_s": {"300 K": 22, "600 K": 80, "900 K": 140}, "doping_at_that_power_factor_per_cm3": {"300 K": 8e+20, "600 K": 1e+21, "900 K": 1e+21}, "seebeck_coefficient_at_that_power_factor_microvolt_per_K": {"300 K": -55, "600 K": -97, "900 K": -133}, "with_a_coefficient_of_at_least_100_microvolt_per_K": {"highest_power_factor_over_relaxation_time_1e10_W_per_m_K2_s": {"300 K": 6.0, "600 K": 77}, "doping_at_that_power_factor_per_cm3": {"300 K": 4e+19, "600 K": 9e+20}, "seebeck_coefficient_at_that_power_factor_microvolt_per_K": {"300 K": -100, "600 K": -100}}, "gap_of_these_bands_eV": 0.61}, "ground_state": {"method": "r²SCAN+rVV10", "program": "dft", "energy_above_hull_meV_per_atom": 2, "magnetic_order": "none"}, "notes_on_the_results": {"notes": ["The bands are r²SCAN's, corrected by a fit to HSE06's own levels at 40 k-points. Near the edges the fit misses a point that is left out of it by about 5 meV, on average.", "The bands have a gap of 0.61 eV, against a gap of 0.44 eV in r²SCAN with spin–orbit coupling.", "Within 0.3 eV of their bottom, the conduction bands have minima at Γ (one valley).", "The sums count the calculated bands' states within 1.2 eV of the band edges, with BoltzTraP2's limit on the Fermi function's argument (fd._FD_XMAX) set to 60. For the second set, our script finds the mean squared velocity at each energy in bins of 0.005 meV, on up to eight randomly shifted k-meshes.", "BoltzTraP2 interpolated the bands from 2,194 k-points that symmetry leaves distinct, and misses further points near the edges by about 1 meV. The crystal's lattice planes lie up to 9.8 Å apart, so each k-point near a band edge was put on a line of 16 across the zone, at right angles to those planes. As a check, the sums were repeated with lines of half as many, and with a Fourier series that is smoother from one line to the next, each time with other random shifts. That changes the given tables of Seebeck coefficients and conductivities by 1% or less, with a coefficient's size taken as at least 86 μV/K and at most 500.", "The undoped crystal's own electrons and holes change the coefficient by 10 μV/K or more up to 10¹⁹ per cm³ at 900 K, and the second set's often at heavier doping and lower temperature too. Those values hang on the gap, and on giving electrons and holes the same relaxation time.", "The undoped values hang on the gap, and the coefficient above all on the assumption that electrons and holes have the same relaxation time. At 300 and 600 K they hold only for a perfect crystal, since a real one's defects can outnumber so few carriers.", "The highest power factor is sought among the dopings of 10¹⁷ to 10²¹ per cm³ that give the coefficient the carriers' own sign, and leave the Fermi level within 0.5 eV of the gap. At 600 and 900 K it is still rising at one of those limits. At 300 and 600 K its coefficient is under 100 μV/K in size, so the carriers' own conduction of heat would leave a poor thermoelectric."]}, "run_times": {"this_property": ["r²SCAN single point, 2 runs (5 atoms): 5 s (100 k-points) and 9 s (392 k-points) on 4 vCPUs.", "r²SCAN single point with band energies, 3 runs (5 atoms, 200 k-points): from 9 s (bands at 102 k-points) to 12 s (bands at 105 k-points) on 4 vCPUs (AMD EPYC), summing to 30 s.", "r²SCAN+SOC single point with band energies, 15 runs (5 atoms, 169 k-points): from 11 s (bands at 48 k-points) to 46 s (bands at 163 k-points) on 16 vCPUs, summing to 7.0 min.", "r²SCAN+SOC single point with band energies, 4 runs (5 atoms, 169 k-points): from 12 s (bands at 2 k-points) to 16 s (bands at 11 k-points) on 4 vCPUs (AMD EPYC), summing to 58 s.", "Gaussian-process model of a hybrid's correction to the bands, 3 runs: 1 to 2 s each on 4 vCPUs (AMD EPYC), summing to 5 s.", "HSE06+SOC single point with band energies, 2 runs (5 atoms, 49 k-points, light settings): 61 s (bands at 14 k-points) and 79 s (bands at 18 k-points) on 16 vCPUs (AMD EPYC).", "BoltzTraP2, band interpolation and Boltzmann transport (5 atoms, 6 bands, 2,194 irreducible k-points): 2.4 min on 16 vCPUs (AMD EPYC).", "BoltzTraP2, band interpolation and Boltzmann transport, 2 runs (5 atoms, 6 bands): 2.0 min (2,194 irreducible k-points) and 2.0 min (1,146 irreducible k-points) on 4 vCPUs (AMD EPYC).", "BoltzTraP2, band interpolation and search for valleys (5 atoms, 6 bands, 402 irreducible k-points): 40 s on 4 vCPUs (AMD EPYC).", "Together these used 3.6 vCPU-hours."]}}